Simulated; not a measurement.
{"material": "A monolayer of NbOI₂, of NbOI₂'s type, at +1% biaxial strain", "series": ["A monolayer of NbOI₂: the biaxial strain changes"], "method": "Plane-wave PAW DFT in VASP, with static nuclei and a dipole correction, for a free-standing layer. It's relaxed in r²SCAN+rVV10 at 700 eV and 8×4 k-points, and everything is relaxed again in each of r²SCAN, PBEsol and LDA. The strain is from each method's own relaxed lattice (positive is tensile), and is held. No larger cell was tried, so an antipolar or other form could lie lower. HSE06 gives single points on the r²SCAN+rVV10 structures, at 450 eV and 6×4 k-points. Levels are generalised Kohn–Sham ones, on the mesh and the lines of symmetry, or for HSE06 on its mesh and at the main method's edges and valleys. Spin–orbit coupling is left out unless it's named, and starts with spin were tried in r²SCAN+rVV10. The layer's type of structure is assumed, and it may never have been made in that form. The polar form is tested by shaking it and relaxing it again without symmetry, in one cell. A reversal is the same in every cell, on the polar form's lattice. Its path is a climbing-image elastic band without symmetry, by way of the lowest of several forms that lie midway between the polarities. Any other of those that lies under that band's top gets a band too, and the lowest top, to within 1%, is the barrier. It's tested for a lower way beside it, by its curvatures or, if it's a midway form, by a shake. HSE06's barrier is only the highest of its energies at the summits and wells of r²SCAN+rVV10's path, and not its own saddle's. Real layers switch by nuclei and moving walls, so the barrier gives no coercive field or Curie temperature. The FFT grids are set by hand, so that compared runs share them, and VASP warns wherever one is under its accurate size.", "definitions": "The layer has metal–oxygen chains along x, which halogens bridge along y, in a rectangular cell of 8 atoms. Its polar shift is the metals' along x, from midway between their oxygens. The pairing is the difference between the long and short metal–metal distances along y. The polarisation is the dipole per area, from Berry phases on the straight way from no shift, and the effective charge is a metal's share of that dipole over the shift. The barrier is the top of the path over the polar form, with that form's lattice held.", "known_errors": ["Against measurements, r²SCAN+rVV10's mean absolute error, as a share of their mean, is 0.4% for lattice constants (16 values; 8% in changes between like cases, with 15 of 16 the right way; mark met); 21% for polar displacements in the types of NbOI₂ and CuInP₂S₆ (8 values, mostly too low; 33% in changes between like cases, with 5 of 5 the right way; mark missed); 5% for the metals' pairing in NbOI₂'s type (3 values, mostly too high; 16% in changes between like cases, with 3 of 3 the right way; mark met); and it's right on whether one cell is polar, antipolar or centred for 17 of 17 compounds (mark met). The marks are our own, and were set beforehand. Nearly all those measurements are of bulk crystals, and some at room temperature. They don't include the lattices of SnS, SnSe, GeS or GeSe, on which the methods differ far more.", "Polarisations and barriers weren't checked against measurements. In an early sample of these monolayers, r²SCAN+rVV10's barriers differ from the RPA's by 4.6% (4 cases, mostly above, and 8% at worst). A barrier depends steeply on the lattice. Repeats with other shakes and four times the search found no lower form, and moved the relaxed barriers by up to 0.2 meV a cell in SnS, GeSe and In₂Se₃, and 2.5 meV (0.9%) in CuInP₂S₆.", "In an early sample, Quantum ESPRESSO differs from VASP by 0.1% (2 cases, mostly below, and 0.8% at worst) in the polarisation, and 3.0% (2 cases, and 47% at worst) in the barrier. Each such percentage is the sum of the differences' sizes over the sum of the values'. A later case can differ by more than the sample's worst.", "Band edges and gaps weren't checked against measurements. These methods' gaps, HSE06's included, are usually under a free layer's quasiparticle gap."], "verdict": {"r²SCAN+rVV10": "The polar form is a local minimum.", "r²SCAN": "The polar form is a local minimum.", "PBEsol": "The polar form is a local minimum.", "LDA": "The polar form is a local minimum.", "methods_agree_on_whether_it_has_a_stable_polar_form": "yes"}, "form_relaxed_from_a_polar_start": {"r²SCAN+rVV10": {"lattice_A": [3.933, 7.586], "thickness_A": 4.57, "polar_shift_A": 0.148, "pairing_A": 1.287}, "r²SCAN": {"lattice_A": [3.955, 7.625], "thickness_A": 4.56, "polar_shift_A": 0.17, "pairing_A": 1.29}, "PBEsol": {"lattice_A": [3.898, 7.541], "thickness_A": 4.53, "polar_shift_A": 0.104, "pairing_A": 1.257}, "LDA": {"lattice_A": [3.872, 7.476], "thickness_A": 4.51, "polar_shift_A": 0.058, "pairing_A": 1.245}, "r²SCAN+rVV10_bonds_A": ["Nb: 1 O at 1.82, 1 O at 2.11, 2 I at 2.78, 2 I at 2.90"], "tension_along_x_and_y_N_per_m": {"r²SCAN+rVV10": [0.93, 0.75], "r²SCAN": [0.83, 0.73], "PBEsol": [0.91, 0.71], "LDA": [1.9, 0.72]}, "polarisation_pC_per_m": {"r²SCAN+rVV10": 146.0, "r²SCAN": 162.0, "PBEsol": 112.0, "LDA": 66.0, "HSE06": 142.0}, "effective_charge_e": {"r²SCAN+rVV10": 9.2, "r²SCAN": 9.0, "PBEsol": 9.9, "LDA": 10.2, "HSE06": 9.0}, "gap_eV": {"r²SCAN+rVV10": 1.194, "r²SCAN": 1.235, "PBEsol": 0.742, "PBEsol with spin–orbit coupling": 0.727, "LDA": 0.617, "HSE06": 1.851}, "valence_and_conduction_edges_against_the_vacuum_above_eV": {"r²SCAN+rVV10": [-5.525, -4.331], "r²SCAN": [-5.512, -4.277], "PBEsol": [-5.224, -4.482], "PBEsol with spin–orbit coupling": [-5.187, -4.459], "LDA": [-5.398, -4.781], "HSE06": [-5.925, -4.074]}, "their_places": {"r²SCAN+rVV10": ["X", "Y"], "PBEsol with spin–orbit coupling": ["Γ", "Γ"], "HSE06": ["X", "Y"]}}, "other_forms'_energies_on_that_lattice_meV_per_cell": {"with no polar shift": {"r²SCAN+rVV10": 65.91, "r²SCAN": 106.06, "PBEsol": 17.44, "LDA": 1.9, "HSE06": 129.39}, "with the cell's two metals shifted opposite ways": {"r²SCAN+rVV10": 6.45, "r²SCAN": 8.46, "PBEsol": 2.29, "LDA": 0.49}}, "reversal_with_the_lattice_held": {"barrier_meV_per_cell": {"r²SCAN+rVV10": 34.08, "r²SCAN": 54.33, "PBEsol": 9.14, "LDA": 1.07, "HSE06": 66.19}, "methods_agree_that_the_top_is_above_the_polar_form": "yes", "route": {"r²SCAN+rVV10": "By the form with the cell's two metals shifted opposite ways, with a top on each side of that.", "r²SCAN": "By the form with the cell's two metals shifted opposite ways, with a top on each side of that.", "PBEsol": "By the form with the cell's two metals shifted opposite ways, with a top on each side of that.", "LDA": "By the form with the cell's two metals shifted opposite ways, with a top on each side of that."}, "r²SCAN+rVV10_path": {"note": "The second half is the first one's image.", "distance_over_all_atoms_A": [0.0, 0.05, 0.1, 0.16, 0.25, 0.31], "energy_meV_per_cell": [0.0, 4.5, 20.7, 34.1, 11.4, 6.4], "polar_shift_A": [0.15, 0.13, 0.11, 0.07, 0.01, 0.0], "bonds_at_the_top_A": ["Nb: 1 O at 1.82, 1 O at 2.11, 2 I at 2.78, 1 I at 2.90, 1 I at 2.91", "Nb: 1 O at 1.96, 1 O at 1.97, 2 I at 2.78, 2 I at 2.90"], "largest_force_left_at_the_top_eV_per_A": 0.007}}, "r²SCAN+rVV10_structure_relaxed_from_a_polar_start": {"cell_A": [[3.9328, 0.0, 0.0], [0.0, 7.5863, 0.0], [0.0, 0.0, 19.0]], "fractional_positions": {"Nb": "0.0437 0.7924 0.5000; 0.0437 0.2076 0.5000", "O": "0.5061 0.7889 0.5000; 0.5061 0.2111 0.5000", "I": "0.0034 0.0000 0.6203; 0.0034 0.0000 0.3797; 0.9976 0.5000 0.5982; 0.9976 0.5000 0.4018"}}, "run_times": ["r²SCAN+rVV10 relaxation in VASP, 4 runs (8 atoms): 509 to 1,819 s each on 32 vCPUs (AMD EPYC, Intel Xeon).", "r²SCAN+rVV10 relaxation in VASP, 4 runs (8 atoms): 365 to 881 s each on 16 vCPUs (AMD EPYC, Intel Xeon).", "r²SCAN+rVV10 single point and bands in VASP (8 atoms): 484 s on 32 vCPUs (AMD EPYC).", "r²SCAN+rVV10 elastic band in VASP, 2 runs (8 atoms): 2,082 to 4,157 s each on 32 vCPUs (AMD EPYC).", "r²SCAN+rVV10 Berry phases in VASP (8 atoms): 1,065 s on 32 vCPUs (AMD EPYC).", "r²SCAN relaxation in VASP, 3 runs (8 atoms): 641 to 1,645 s each on 16 vCPUs (AMD EPYC).", "r²SCAN single point and bands in VASP (8 atoms): 415 s on 32 vCPUs (AMD EPYC).", "r²SCAN relaxation in VASP, 3 runs (8 atoms): 908 to 1,255 s each on 32 vCPUs (AMD EPYC).", "r²SCAN elastic band in VASP, 2 runs (8 atoms): 1,895 to 4,330 s each on 32 vCPUs (AMD EPYC).", "r²SCAN Berry phases in VASP (8 atoms): 1,057 s on 32 vCPUs (AMD EPYC).", "PBEsol relaxation in VASP, 4 runs (8 atoms): 375 to 1,890 s each on 8 vCPUs (AMD EPYC, Intel Xeon).", "PBEsol single point and bands in VASP (8 atoms): 375 s on 16 vCPUs (AMD EPYC).", "PBEsol single point and bands with spin–orbit coupling in VASP (8 atoms): 1,530 s on 32 vCPUs (AMD EPYC).", "PBEsol relaxation in VASP, 3 runs (8 atoms): 502 to 1,250 s each on 16 vCPUs (AMD EPYC).", "PBEsol elastic band in VASP, 2 runs (8 atoms): 1,298 to 1,902 s each on 32 vCPUs (AMD EPYC).", "PBEsol Berry phases in VASP (8 atoms): 970 s on 16 vCPUs (AMD EPYC).", "LDA relaxation in VASP, 4 runs (8 atoms): 282 to 2,030 s each on 8 vCPUs (AMD EPYC, Intel Xeon).", "LDA single point and bands in VASP (8 atoms): 371 s on 16 vCPUs (AMD EPYC).", "LDA relaxation in VASP, 3 runs (8 atoms): 665 to 1,796 s each on 16 vCPUs (AMD EPYC).", "LDA elastic band in VASP, 4 runs (8 atoms): 1,967 to 2,513 s each on 32 vCPUs (AMD EPYC).", "LDA Berry phases in VASP (8 atoms): 1,170 s on 16 vCPUs (AMD EPYC).", "HSE06 single point in VASP, 4 runs (8 atoms): 1,384 to 8,629 s each on 32 vCPUs (AMD EPYC).", "r²SCAN+rVV10 single points with spin in VASP (8 atoms): 931 s on 32 vCPUs (Intel Xeon).", "r²SCAN+rVV10 single points with spin in VASP (8 atoms): 1,469 s on 16 vCPUs (Intel Xeon).", "HSE06 Berry phases in VASP (8 atoms): 2,649 s on 16 vCPUs (AMD EPYC)."]}